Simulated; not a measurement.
{"formula": "C4H6ON2S2", "space_group": "P-1", "property": "spin–orbit splittings at the band edges", "method": {"name": "r²SCAN with spin–orbit coupling", "program": "dft", "known_error": "In our tests on 11 semiconductors with no atom heavier than tellurium, r²SCAN's split-off energies were typically 5% under the measured ones (in Carrier and Wei, arXiv:cond-mat/0403409), while its gaps are usually too narrow, and its spin splittings have had only one test against measurement (Sakano et al., arXiv:1205.3005)."}, "notes": ["The bands, and so the gap, were made self-consistent with spin–orbit coupling, with no atom moved.", "The crystal has an inversion, which with time reversal keeps every level twofold, so no band's spins are split.", "Coordinates of k are in the reciprocal axes of the conventional cell.", "The remaining notes are on the crystal's structure and ground state.", "In a crystal of molecules, the gap in r²SCAN+rVV10 was typically 35 to 45% narrower than by G₀W₀ in our tests."], "values": {"r²SCAN_gap_without_the_coupling_eV": 3.0, "r²SCAN_gap_with_the_coupling_eV": 3.0, "valence_top_at": "zone-boundary point k = (0.5, 0, −0.5)", "conduction_bottom_at": "zone-boundary point k = (0.5, 0, −0.5)", "valence_spin_splitting_meV": 0, "valence_spin_splitting_coefficient_α_eV_Å": 0, "conduction_spin_splitting_meV": 0, "conduction_spin_splitting_coefficient_α_eV_Å": 0}, "structure": {"cell": {"a": 5.78, "b": 8.06, "c": 8.756, "alpha": 115.68, "beta": 92.79, "gamma": 110.54}, "sites": [["C", "2i", 0.0814, 0.4597, 0.2566], ["C", "2i", 0.1675, 0.3584, 0.7669], ["C", "2i", 0.2137, 0.199, 0.1993], ["C", "2i", 0.3985, 0.1605, 0.2911], ["H", "2i", 0.0172, 0.0989, 0.1802], ["H", "2i", 0.2475, 0.186, 0.0737], ["H", "2i", 0.3767, 0.6158, 1.0051], ["H", "2i", 0.3576, 0.1727, 0.4151], ["H", "2i", 0.3811, 0.0073, 0.2078], ["H", "2i", 0.4064, 0.7337, 0.6851], ["O", "2i", 0.2454, 0.4068, 0.3108], ["N", "2i", 0.095, 0.652, 0.8873], ["N", "2i", 0.2298, 0.546, 0.896], ["S", "2i", 0.0918, 0.7001, 0.3875], ["S", "2i", 0.3065, 0.2037, 0.7523]], "relaxed_in": "r²SCAN+rVV10", "starting_structure": "a measured one from the Crystallography Open Database"}, "ground_state": {"method": "r²SCAN+rVV10", "program": "dft", "energy_above_hull_meV_per_atom": 267, "magnetic_order": "none"}, "notes_on_the_results": {"notes": ["Without the coupling, neither edge is a threefold level that lies clear of the other bands, so no split-off energy is given.", "The remaining notes are on the crystal's structure and ground state.", "Its volume ends 7% smaller than in the measured structure from which it began. The calculation leaves out thermal and zero-point expansion."]}, "run_times": {"this_property": ["r²SCAN single point, 2 runs (30 atoms): 6 s (36 k-points) and 13 s (150 k-points) on 16 vCPUs (AMD EPYC).", "r²SCAN single point with band energies, 2 runs (30 atoms, 36 k-points): 11 s (bands at 144 k-points) and 12 s (bands at 24 k-points) on 16 vCPUs.", "r²SCAN+SOC single point with band energies (30 atoms, 36 k-points, with a search for the band edges over many further k-points): 14 s on 16 vCPUs (AMD EPYC).", "Together these used 15 vCPU-minutes."]}}